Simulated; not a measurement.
{"formula": "BeO", "space_group": "P4_2/mnm", "property": "point defect", "of": {"defect": "Mg on Be's site"}, "method": {"name": "r²SCAN supercell at one k-point, searched from several starting structures in PBEsol, corrected for its size, and set against HSE06's band edges", "program": "VASP 6.6.1, with our DFT code for the band edges and the permittivity, and pydefect 0.10.1 for the correction", "known_error": "This sort of defect wasn't checked systematically, but donors' levels deeper than 0.1 eV were 0.4 eV from measured ones on average, and anion vacancies' 0.6 eV; formation energies were 0.5 eV off for Schottky and Frenkel pairs, nearly all in halides, and a like calculation of neutral oxygen vacancies was 0.8 eV off."}, "notes": ["Charges from +2 to −2 were calculated, in a supercell of 128 atoms whose images lie 10.7 Å apart. There, at one mean-value k-point, away from Γ, VASP relaxed 15 defect structures with PBEsol, and then, with r²SCAN, the best at each charge that the defect held. A relaxation stops, often at its first step in the second functional, once it is predicted to gain under 4 meV more in the first or 8 meV in the second, and that gain is counted. One that runs out of steps may have up to 50 meV left. The size correction (after Kumagai and Oba) uses a static permittivity of 5.7 to 7.3 by axis.", "O₂ is taken as no richer than at 1000 K and 1 bar, and all else is at 0 K.", "An electron that might trap itself beside it wasn't sought. This Mg has its usual valence at a charge of 0, so at −2 the last electrons may be trapped on the host's atoms beside it. Only the nearest neighbours are listed, so longer bonds may be left out. HSE06 often makes so wide a gap too narrow, by a few tenths of an eV or, in the widest, by over 2 eV, so levels may lie further from one edge or both than is given, and one just inside the true gap may be missed. The edges' error also passes into the formation energies of charged states, and of those with a shallow or localised carrier.", "The remaining notes are on the crystal's structure and ground state.", "A real form can lie above another if it is made at high pressure or temperature. DFT can also misrank two forms, as r²SCAN puts rutile above anatase, and hcp Co above bcc.", "The gap in r²SCAN is typically 20 to 30% too narrow, by our tests."], "caution": "Some of these results are doubtful; see the notes after them.", "structure": {"cell": {"a": 4.604, "c": 2.683}, "sites": [["Be", "4f", 0.1733, 0.1733, 0], ["O", "4g", 0.1889, 0.8111, 0]], "relaxed_in": "r²SCAN", "starting_structure": "a calculated one from the Materials Project"}, "values": {"host_band_gap_eV": 9.14, "stable_charges": [0, -2], "transition_levels": [{"charges": "0/-2", "above_valence_band_eV": 8.71, "below_conduction_band_eV": 0.43}], "formation_energy_with_fermi_level_at_valence_band_top_eV": {"0": 1.38, "-1": 10.31, "-2": 18.8}, "formation_energy_with_fermi_level_in_mid_gap_eV": 1.38, "growth_for_these_energies": {"favours_the_defect": "most", "chemical_potentials_from_elements_at_0_K_eV": {"Mg": -0.02, "Be": 0.0}, "in_equilibrium_with": ["solid MgO from the Materials Project"]}}, "ground_state": {"method": "r²SCAN", "program": "our DFT code", "energy_above_hull_meV_per_atom": 15, "magnetic_order": "none"}, "notes_on_the_results": {"notes": ["Aligned by the mean electrostatic potential, HSE06's valence-band top lies 0.88 eV below r²SCAN's, and its conduction-band bottom 0.15 eV above r²SCAN's, whose gap is 8.10 eV with the supercell's settings. Unless it is said below, a deep level stays put while those edges move, so its depth changes by that edge's shift.", "The level (0/−2) takes more than one electron at once (negative U), and there the charge −1 lies 0.22 eV higher.", "At a charge of 0, it has 4 O at 1.82 to 1.88 Å, where Be had 4 O at 1.61 to 1.67 Å. At a charge of −2, it has 4 O at 1.90 to 2.01 Å, where Be had 4 O at 1.61 to 1.67 Å, and lies 0.3 Å off the site, and one O atom has moved 0.7 Å away from the defect's site. At a charge of +1 the defect has the localised hole. 78% of its orbital is on one O. The O's 3 bonds to Be, of 1.59 to 1.67 Å, lengthen by 0.07 Å, and its bond to Mg, of 1.88 Å, lengthens by 0.84 Å. The O moves 0.25 Å relative to those neighbours.", "The following capture's numbers are only for information, and aren't settled, since the energy of one of its two charges isn't. At a charge of +1 the defect can capture an electron from the conduction-band bottom, which frees 8.45 eV. The atoms then move, by 4.6 amu^½ Å in mass-weighted distance, and give 2.27 eV to phonons, so the emission peaks at 6.18 eV. Of that relaxation, 0.40 eV is the correction for the cell's size, mostly for the ions' polarisation beyond it. The motion and its forces are only those within the cell. By the forces that set off that motion, the phonons' mean energy is 77 meV, and so the Huang–Rhys factor is 30. That makes the band 0.98 eV wide at half its height in the cold, and 1.03 eV at 300 K. The two states' parabolas cross 4.2 eV up, which is the classical barrier to capture without light. Any error in HSE06's gap passes into these energies.", "A hole traps itself beside it by 0.69 eV, and in the perfect crystal by 0.71 eV, so the defect hardly binds it, and the energy and levels at a charge of +1 aren't counted.", "These numbers aren't settled, and are only for information. With the Fermi level at the valence-band top, the formation energy came out at 4.04 eV at a charge of +2 and 0.69 eV at +1. A localised carrier's energy is from an orbital of the distorted cell without it, and moves with its band edge from r²SCAN to HSE06. Counted from the valence-band top, the runs put the level (+1/0) at 0.69 eV.", "The remaining notes are on the crystal's structure and ground state.", "The crystal lies 15 meV per atom above another structure of this formula, a measured one (COD 9008861) in space group P6_3mc."]}, "run_times": {"this_property": ["Our DFT code, r²SCAN single point (8 atoms, 160 k-points): 4 s on 4 vCPUs (AMD EPYC).", "Our DFT code, HSE06 single point with band energies (8 atoms, 108 k-points, bands at 1 k-point): 7 s on 16 vCPUs (AMD EPYC).", "Our DFT code, r²SCAN single point with band energies (8 atoms, 539 k-points, bands at 4 k-points): 5 s on 4 vCPUs (AMD EPYC).", "Our DFT code, r²SCAN DFPT Γ-point phonons, permittivity and Born charges with their ground state (8 atoms, 160 k-points, further k-points of its own for the field's response): 12 s on 4 vCPUs (AMD EPYC).", "pydefect, finite-size charge corrections, 21 runs: 1 to 5 s each on 4 vCPUs (AMD EPYC), summing to 49 s.", "Its runs, timed or not, include those on the perfect crystal, and any on an element, but not those behind its hull of competing phases."]}}